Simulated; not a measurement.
{"formula": "CrV2S4", "space_group": "C2/m", "property": "surface energy and work function", "of": {"face": "(1 1 0)", "termination": "S, with V at 0.37 Å beneath it as cut"}, "method": {"name": "r²SCAN on a slab", "program": "dft", "known_error": "In our r²SCAN tests on four faces of Fe and Ni, work functions were 0.25 to 1.0 eV too low, and Fe's mean surface energy matched measurement; other magnets' are untested."}, "notes": ["The slab was started in the crystal's magnetic order, and no other was tried at the face.", "The surface stress is rough: in our test on one face of a metal, it went from 0.8 to 1.9 N/m with the mesh and the thickness.", "The moments are sizes, for each element's outermost atoms, however deep those lie. Each is within a sphere whose radius is about 0.4 of its atom's shortest bond, so a change in that bond at the face changes the value by that alone.", "The cut breaks 11.4 V–S (2.38 to 2.55 Å), 5.7 Cr–S (2.43 Å) and 2.8 V–V (3.09 Å) bonds per nm², for the two new faces together.", "The slab is bare and stoichiometric. A learned potential (PET-OMat) chose its cut and starting positions, from which r²SCAN relaxed it. A reconstruction may have been missed, and no other thickness was tried.", "The remaining notes are on the crystal's structure and ground state.", "r²SCAN can give a metal moments that are too large, or that the real one lacks, and can choose the wrong order."], "caution": "Some of these results are doubtful; see the notes after them.", "structure": {"cell": {"a": 12.551, "b": 3.399, "c": 6.001, "beta": 116.35}, "sites": [["Cr", "2a", 0, 0, 0], ["V", "4i", 0.2615, 0, 0.2997], ["S", "4i", 0.1137, 0, 0.4436], ["S", "4i", 0.3672, 0, 0.0262]], "relaxed_in": "r²SCAN", "starting_structure": "a calculated one from the Materials Project", "slab": {"atoms": 28, "thickness_A": 13.0, "surface_cell": {"a": 6.0, "b": 6.5, "gamma": 115.5}}}, "values": {"surface_energy_J_per_m2": 0.93, "work_function_eV": null, "tensile_surface_stress_averaged_over_directions_N_per_m": 0.9, "outer_atoms_move_out_from_slab_middle_A": {"S": 0.1}, "moment_within_spheres_of_topmost_atoms_μB": {"V": 0.75, "Cr": 3.13}, "their_moment_within_spheres_in_the_crystal_μB": {"V": 1.74, "Cr": 2.66}}, "ground_state": {"method": "r²SCAN", "program": "dft", "energy_above_hull_meV_per_atom": 16, "magnetic_order": "antiferromagnetic"}, "notes_on_the_results": {"notes": ["The crystal has next to no gap, but the slab has one of 0.20 eV, and its Fermi level is taken at the middle of that. So its levels are unreliable, and aren't given as values.", "The remaining notes are on the crystal's structure and ground state.", "In its magnetic order, a distortion strains the crystal by up to 0.5% and shifts atoms by up to 0.02 Å, which is averaged out in the structure that is given.", "The ground state's bands, in r²SCAN, touch or overlap only slightly, and that functional can close a real gap."]}, "run_times": {"this_property": ["The learned potential PET-OMat, first guess at the structure, which DFT may not use (14 atoms): 12 s on 4 vCPUs (AMD EPYC).", "The learned potential PET-OMat, screening and relaxations of candidate slabs, 4 runs: from 76 s (at most 96 atoms, 1 face) to 4.5 min (at most 96 atoms, 13 faces) on 16 vCPUs (AMD EPYC), summing to 11 min.", "r²SCAN relaxation in a fixed cell, 4 runs (spin-polarised, cell with vacuum): from 71 s (56 atoms, 18 k-points, 6 steps) to 2.5 min (28 atoms, 36 k-points, 6 steps) on 16 vCPUs (AMD EPYC), summing to 6.4 min.", "r²SCAN single point, 8 runs (spin-polarised): from 41 s (14 atoms, 864 k-points) to 2.1 min (28 atoms, 81 k-points, cell with vacuum) on 16 vCPUs (AMD EPYC), summing to 10 min.", "r²SCAN single point with band energies, 3 runs (spin-polarised, cell with vacuum): from 1.8 min (42 atoms, 72 k-points, bands at 20 k-points) to 4.6 min (56 atoms, 40 k-points, bands at 17 k-points) on 16 vCPUs (AMD EPYC), summing to 9.3 min.", "Together these used 9.9 vCPU-hours.", "These runs were for 4 cuts of its faces together."]}}